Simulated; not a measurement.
{"formula": "Sr3CaSi8", "space_group": "R32", "property": "Bader charges", "method": {"name": "r²SCAN, with Bader's analysis of the density", "program": "our DFT code", "known_error": "In our tests on over 100 crystals, our DFT code's and VASP's mean charges of an element differed by 0.01 e in the median, and by about 0.3 e at most, in perchlorates, where our DFT code's match a calculation with all the electrons."}, "notes": ["Sites are numbered by element in the order of the structure's list, and are given only where an element's atoms differ by 0.05 e or more.", "A Bader charge is not an oxidation state: in a salt it's usually smaller, and in an alloy it also counts how the atoms share the space.", "Our own script averages the atoms' charges, and gives any maximum of the density on a bond between two like atoms of a non-metal or metalloid to those atoms.", "Electrons between the atoms, as in an electride, count as an atom's unless the density has a maximum there."], "caution": "The crystal's structure or ground state is in some doubt; see the notes after the results.", "values": {"mean_charges_e": {"Sr": 1.37, "Ca": 1.41, "Si": -0.69}, "charges_of_unlike_sites_e": {"Si1": -0.74, "Si2": -0.68}, "mean_basin_volumes_Å3": {"Sr": 19.5, "Ca": 15.3, "Si": 25.1}}, "structure": {"cell": {"a": 9.167, "c": 11.303}, "sites": [["Sr", "9d", 0.2503, 0, 0], ["Ca", "3b", 0, 0, 0.5], ["Si", "6c", 0, 0, 0.2069], ["Si", "18f", 0.0486, 0.6009, 0.9008]], "relaxed_in": "r²SCAN", "starting_structure": "a calculated one from the Materials Project"}, "ground_state": {"method": "r²SCAN", "program": "our DFT code", "energy_above_hull_meV_per_atom": 15, "magnetic_order": "none"}, "notes_on_the_results": {"notes": ["The remaining notes are on the crystal's structure and ground state.", "The ground state's bands, in r²SCAN, touch or overlap only slightly, and that functional can close a real gap."]}, "run_times": {"this_property": ["Our DFT code, r²SCAN single point with Bader charges (12 atoms, 500 k-points): 9 s on 16 vCPUs (AMD EPYC)."]}}